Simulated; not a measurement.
{"formula": "LiTlThS3", "space_group": "Cmcm", "property": "band gap", "method": {"name": "HSE06, without phonons or spin–orbit coupling, but for the values that name the coupling", "program": "dft", "known_error": "In our tests on 150 semiconductors to which it gave 1 to 4 eV, HSE06 missed the measured gap by 0.3 eV on average, and was up to about 1 eV too narrow in ionic ones."}, "notes": ["HSE06's band edges were sought on its k-mesh, at points where the ground state's bands lie at or near their edges, and where its own levels pointed to a narrower gap. So a place that symmetry doesn't fix is usually taken from those bands, and is only rough.", "The change that spin–orbit coupling makes to the gap is from HSE06 made self-consistent with it.", "In our tests on 16 gaps under 4 eV, HSE06 with the coupling was 0.2 eV narrower than measured on average, and it can be 1 eV narrower in an ionic crystal.", "Coordinates of k are in the reciprocal axes of the conventional cell."], "structure": {"cell": {"a": 4.18, "b": 13.298, "c": 10.841}, "sites": [["Li", "4c", 0, 0.4547, 0.25], ["Tl", "4c", 0, 0.7369, 0.25], ["Th", "4a", 0, 0, 0], ["S", "4c", 0, 0.0542, 0.25], ["S", "8f", 0, 0.3699, 0.0552]], "relaxed_in": "r²SCAN+rVV10", "starting_structure": "a calculated one from the Open Quantum Materials Database"}, "values": {"band_gap_eV": 3.08, "gap_type": "indirect", "valence_top_at": "Γ", "conduction_bottom_at": "zone-boundary point k = (0, 1, 0)", "least_direct_gap_eV": 3.33, "least_direct_gap_at": "near k = (0, 0.83, 0)", "band_gap_with_spin_orbit_eV": 3.02, "least_direct_gap_with_spin_orbit_eV": 3.28}, "ground_state": {"method": "r²SCAN+rVV10", "program": "dft", "energy_above_hull_meV_per_atom": 45, "band_gap_eV": 2.73, "band_gap_with_spin_orbit_eV": 2.65, "magnetic_order": "none"}, "run_times": {"this_property": ["HSE06 single point with band energies, 2 runs (12 atoms): 14 s (12 k-points, bands at 2 k-points) and 16 s (48 k-points, bands at 4 k-points) on 16 vCPUs.", "HSE06+SOC single point with band energies (12 atoms, 12 k-points, bands at 2 k-points): 83 s on 16 vCPUs (Intel Xeon).", "Together these used 30 vCPU-minutes."]}}